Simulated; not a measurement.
{"formula": "Zr3GaC", "space_group": "Cmcm", "property": "surface energy and work function", "of": {"face": "(0 1 1)", "termination": "Zr, with Zr at 0.17 Å and Zr at 0.84 Å beneath it as cut"}, "method": {"name": "r²SCAN on a slab", "program": "dft", "known_error": "In our r²SCAN tests, work functions were 0.2 eV too low on average and up to 0.7 (37 faces of 16 crystals), and five elements' mean surface energies within 21% of measurement; compounds' are untested."}, "notes": ["The surface stress is rough: in our test on one face of a metal, it went from 0.8 to 1.9 N/m with the mesh and the thickness.", "The cut breaks 27.9 Zr–Zr (3.24 to 3.66 Å), 16.0 Zr–Ga (2.88 to 3.48 Å) and 4.0 Zr–C (2.33 Å) bonds per nm², for the two new faces together.", "The slab is bare and stoichiometric. A learned potential (PET-OMat) chose its cut and starting positions, from which r²SCAN relaxed it. A reconstruction may have been missed, and no other thickness was tried."], "structure": {"cell": {"a": 3.424, "b": 11.528, "c": 9.026}, "sites": [["Zr", "4c", 0, 0.0501, 0.25], ["Zr", "8f", 0, 0.3718, 0.0472], ["Ga", "4c", 0, 0.7479, 0.25], ["C", "4a", 0, 0, 0]], "relaxed_in": "r²SCAN", "starting_structure": "a calculated one from the Alexandria database", "slab": {"atoms": 30, "thickness_A": 10.7, "surface_cell": {"a": 3.42, "b": 14.64, "gamma": 90.0}}}, "values": {"surface_energy_J_per_m2": 1.85, "work_function_eV": 3.57, "tensile_surface_stress_averaged_over_directions_N_per_m": 1.9, "outer_atoms_move_out_from_slab_middle_A": {"Zr": -0.2}}, "ground_state": {"method": "r²SCAN", "program": "dft", "energy_above_hull_meV_per_atom": 0, "magnetic_order": "none"}, "run_times": {"this_property": ["The learned potential PET-OMat, first guess at the structure, which DFT may not use (10 atoms): 7 s on 4 vCPUs (AMD EPYC).", "The learned potential PET-OMat, screening and relaxations of candidate slabs, 3 runs (at most 112 atoms): from 36 s (1 face) to 2.3 min (14 faces) on 16 vCPUs, summing to 3.6 min.", "r²SCAN relaxation in a fixed cell (30 atoms, 33 k-points, cell with vacuum, 5 steps): 2.9 min on 4 vCPUs (Intel Xeon Platinum 8488C).", "r²SCAN relaxation in a fixed cell, 2 runs (30 atoms, 44 k-points, cell with vacuum): 35 s (4 steps) and 77 s (6 steps) on 16 vCPUs.", "r²SCAN single point, 2 runs (30 atoms, cell with vacuum): 27 s (64 k-points) and 44 s (96 k-points) on 16 vCPUs (AMD EPYC).", "r²SCAN single point, 4 runs: from 44 s (10 atoms, 1,152 k-points) to 2.1 min (30 atoms, 96 k-points, cell with vacuum) on 4 vCPUs, summing to 5.0 min.", "r²SCAN relaxation in a fixed cell (20 atoms, 66 k-points, cell with vacuum, 5 steps): 51 s on 16 vCPUs (Intel Xeon).", "r²SCAN single point (20 atoms, 144 k-points, cell with vacuum): 50 s on 16 vCPUs (Intel Xeon).", "Together these used 2.8 vCPU-hours.", "These runs were for 4 cuts of its faces together."]}}